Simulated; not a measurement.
{"formula": "La3YIr2", "space_group": "C2/m", "property": "relaxed structure and formation energy", "method": {"name": "r²SCAN", "program": "our DFT code", "known_error": "On alloys and other crystals with few anions or none in our tests, it missed measured formation enthalpies by 0.05 eV per atom and volumes by 1.5% on average. Its competing phases and elements may have used any of our builds. Put on one zero, their energies agreed within 0.13 meV per atom in nine of ten, but about one magnetic run in fifty ended in another state."}, "notes": ["The values with spin–orbit coupling rest on a further run, with no atom moved and the spins started along c. All the others leave it out. In our tests on six compounds, our DFT code and VASP differed by 0.01 eV per atom on average in the coupling's effect on the formation energy.", "The hull is built from a list of measured and predicted phases of these elements, in the same method. Most of those were relaxed by a learned potential and then loosely by DFT, which in a few left the potential's cell as it was.", "In our tests the cohesive energies of 22 transition metals missed by 0.4 eV per atom on average, and a compound carries its elements' errors in proportion.", "The states at the Fermi level are averaged over about 0.1 eV.", "A label such as La1 counts that element's sites, in the structure's order.", "The formation energy is relative to double hcp La, hcp Y (ferromagnetic in r²SCAN, unlike the real metal; the moments lower that metal by about 40 meV per Y atom) and fcc Ir.", "Our list of phases has no other structure of this formula, so none was compared."], "caution": "Some of these results are doubtful; see the notes after them.", "values": {"formation_energy_eV_per_atom": -0.686, "energy_above_hull_meV_per_atom": 21, "cohesive_energy_eV_per_atom": 5.71, "band_gap_eV": 0.0, "states_at_fermi_level_per_eV_per_atom": 0.79, "unenhanced_sommerfeld_coefficient_mJ_per_K2_per_mol_of_atoms": 1.85, "density_g_per_cm3": 7.86, "volume_Å3_per_atom": 31.33, "magnetic_order": "ferromagnetic", "kind_of_order_is_decided_in_this_method": true, "net_moment_μB_per_formula_unit": 0.28, "formation_energy_with_spin_orbit_eV_per_atom": -0.667, "band_gap_with_spin_orbit_eV": 0.0, "states_at_fermi_level_with_spin_orbit_per_eV_per_atom": 0.76, "dimensions_of_bonding": 3, "is_polar": false, "nearest_neighbours_Å": {"Y–Ir": 2.8, "La–Ir": 2.84}, "neighbours": {"La1": "3 Ir (1 at 2.87 and 2 at 2.94 Å), 2 Y at 3.63 Å and 1 La at 3.73 Å", "La2": "4 Ir (2 at 2.84, 1 at 3.08 and 1 at 3.60 Å), 2 Y at 3.54 Å and 4 La (1 at 3.73, 2 at 3.74 and 1 at 3.83 Å)", "La3": "3 Ir (1 at 2.86 and 2 at 2.93 Å), 1 Y at 3.68 Å and 3 La (2 at 3.76 and 1 at 3.83 Å)", "Y": "4 Ir (2 at 2.80, 1 at 2.93 and 1 at 3.11 Å), 1 Y at 3.40 Å and 5 La (2 at 3.54, 2 at 3.63 and 1 at 3.68 Å)", "Ir1": "2 Y at 2.80 Å and 5 La (4 at 2.86 to 2.93 and 1 at 3.60 Å)", "Ir2": "5 La (2 at 2.84, 2 at 2.94 and 1 at 3.08 Å) and 2 Y at 2.93 and 3.11 Å"}, "lowest_mixture_of_other_formulas": [{"formula": "La2Ir", "space_group": "Pnma", "share_of_atoms": 0.4, "formation_energy_eV_per_atom": -0.685, "structure_is_from": "Alexandria"}, {"formula": "La7Ir3", "space_group": "P6_3mc", "share_of_atoms": 0.333, "formation_energy_eV_per_atom": -0.635, "structure_is_from": "the Materials Project"}, {"formula": "Y5Ir3", "space_group": "P4/ncc", "share_of_atoms": 0.267, "formation_energy_eV_per_atom": -0.832, "structure_is_from": "the Materials Project"}], "energy_above_that_mixture_meV_per_atom": 21}, "structure": {"cell": {"a": 17.097, "b": 4.357, "c": 11.545, "beta": 119.02}, "sites": [["La", "4i", 0.048, 0, 0.2325], ["La", "4i", 0.2117, 0, 0.5945], ["La", "4i", 0.3296, 0, 0.9737], ["Y", "4i", 0.4236, 0, 0.3361], ["Ir", "4i", 0.138, 0, 0.8384], ["Ir", "4i", 0.384, 0, 0.5719]], "relaxed_in": "r²SCAN", "before_relaxation": {"source": "a calculated one from the Alexandria database", "space_group": "C2/m", "cell": {"a": 17.011, "b": 4.362, "c": 11.506, "beta": 118.35}, "sites": [["La", "4i", 0.05, 0, 0.2316], ["La", "4i", 0.2133, 0, 0.5975], ["La", "4i", 0.3318, 0, 0.9753], ["Y", "4i", 0.4247, 0, 0.3366], ["Ir", "4i", 0.138, 0, 0.8393], ["Ir", "4i", 0.3832, 0, 0.5724]]}}, "notes_on_the_results": {"notes": ["DFT reaches this structure both by itself and after a learned potential has taken the relaxation's first steps. No distortion of lower symmetry was looked for, except any that an order of spins or orbitals brings, so the crystal may be unstable against one.", "DFT often gives a metal weak moments that the real one lacks, so this one's may not be real."]}, "run_times": {"relaxation_and_ground_state": ["The learned potential PET-MAD, first guess at the structure, which DFT may not use (12 atoms): 12 s on 4 vCPUs (AMD EPYC).", "Our DFT code, r²SCAN single point, 3 runs (12 atoms): from 23 s (96 k-points, light settings) to 48 s (36 k-points, spin-polarised) on 4 vCPUs (AMD EPYC), summing to 1.9 min.", "Our DFT code, r²SCAN single point, 10 runs (12 atoms): from 16 s (96 k-points, spin-polarised, light settings) to 1.7 min (240 k-points, spin-polarised) on 16 vCPUs, summing to 5.8 min.", "Our DFT code, r²SCAN relaxation, 2 runs (12 atoms, spin-polarised): 38 s (48 k-points, 4 steps) and 1.9 min (108 k-points, 7 steps) on 16 vCPUs (AMD EPYC).", "Our DFT code, r²SCAN single point with band energies (12 atoms, 240 k-points, bands at 168 k-points, spin-polarised): 2.6 min on 16 vCPUs (Intel Xeon).", "Our DFT code, r²SCAN single point with density of states (12 atoms, 54 k-points, 432-point k-mesh for the density of states, spin-polarised): 51 s on 16 vCPUs (AMD EPYC).", "Our DFT code, r²SCAN+SOC single point with density of states (12 atoms, 54 k-points, 432-point k-mesh for the density of states): 3.4 min on 16 vCPUs (AMD EPYC).", "Together these used 4.2 vCPU-hours."]}}